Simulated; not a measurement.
{"formula": "(C6H4O2)(C6I2F4)", "space_group": "P-1", "property": "effective masses", "method": {"name": "r²SCAN+rVV10 without spin–orbit coupling or phonons, as the bare bands' conductivity masses, averaged over each edge's carriers at 300 K", "program": "The DFT code and BoltzTraP2 26.3.1"}, "notes": ["A carrier's mass is the harmonic mean over directions.", "The distance to the next band is the least at one k-point, among the states within 0.1 eV of the edge.", "Spin–orbit coupling on its heavy atoms can change the masses markedly.", "Values are capped at 50 mₑ. A heavier mass is only rough, and the interpolation's noise can make it far too light.", "Coordinates of k are in the reciprocal axes of the conventional cell."], "caution": "Some of these results are doubtful; see the notes after them.", "structure": {"cell": {"a": 5.763, "b": 5.997, "c": 9.65, "alpha": 101, "beta": 94.25, "gamma": 99.36}, "sites": [["C", "2i", 0.0672, 0.2933, 0.4469], ["C", "2i", 0.0581, 0.835, 0.079], ["C", "2i", 0.1056, 0.6291, 0.6291], ["C", "2i", 0.1723, 0.2032, 0.007], ["C", "2i", 0.1767, 0.4217, 0.577], ["C", "2i", 0.2267, 0.0482, 0.0813], ["H", "2i", 0.2908, 0.3633, 0.0081], ["H", "2i", 0.3936, 0.0737, 0.1471], ["O", "2i", 0.1071, 0.6918, 0.1467], ["I", "2i", 0.4586, 0.3243, 0.6833], ["F", "2i", 0.131, 0.0938, 0.3905], ["F", "2i", 0.2042, 0.76, 0.7543]], "relaxed_in": "r²SCAN+rVV10", "starting_structure": "a measured one from the Crystallography Open Database"}, "values": {"electron_mass_mₑ": 3.8, "electron_masses_by_direction_mₑ": {"at 6° from b": 1.5, "at 6° from the normal to the ab plane": 11, "at 3° from the normal to the bc plane": "over 50"}, "electron_density_of_states_mass_mₑ": 5.6, "effective_density_of_conduction_states_at_300_K_per_cm3": 3.4e+20, "conduction_bottom_at": "zone-boundary point k = (0, 0.5, 0)", "distance_to_the_next_conduction_band_eV": 2.5, "hole_mass_mₑ": 3.3, "hole_masses_by_direction_mₑ": {"at 12° from a": 2.0, "at 15° from the normal to the ac plane": 2.9, "at 2° from the normal to the ab plane": 14}, "hole_density_of_states_mass_mₑ": 3.5, "effective_density_of_valence_states_at_300_K_per_cm3": 1.7e+20, "valence_top_at": "Γ", "distance_to_the_next_valence_band_eV": 0.41}, "ground_state": {"method": "r²SCAN+rVV10", "program": "dft", "energy_above_hull_meV_per_atom": 394, "magnetic_order": "none"}, "notes_on_the_results": {"notes": ["Electrons, whose edge lies at the zone-boundary point k = (0, 0.5, 0): 1.47 mₑ at 6° from b, 11.0 at 6° from the normal to the ab plane and 100 at 3° from the normal to the bc plane, with a harmonic mean of 3.83. Their density-of-states mass, with all bands and valleys, is 5.65 mₑ. At the edge's own wavevector, the next band lies 2.83 eV higher. Among the states within 0.1 eV of the edge, that vertical distance falls to about 2.50 eV.", "The gap of these bands, 1.08 eV, is well under HSE06's with spin–orbit coupling, 1.87, so their edges may be other states than the real ones, or have other shapes.", "The remaining notes are on the crystal's structure and ground state.", "Its volume ends 9% smaller than in the measured structure from which it began. The calculation leaves out thermal and zero-point expansion.", "In our tests on crystals of molecules, so narrow a gap in r²SCAN+rVV10 was typically 25 to 40% narrower than HSE06's, which may itself be too narrow."], "on_the_method": {"known_error": "We have no test on crystals of molecules or on bands as narrow as its electrons' and holes', whose masses depend strongly on the functional, and whose real carriers often hop as small polarons."}}, "run_times": {"this_property": ["r²SCAN+rVV10 single point with band energies, 5 runs (24 atoms, 36 k-points): from 9 s (bands at 86 k-points) to 18 s (bands at 320 k-points) on 16 vCPUs (AMD EPYC), summing to 66 s.", "BoltzTraP2, band interpolation and Boltzmann transport (24 atoms, 3 bands, 563 irreducible k-points): 6 s on 4 vCPUs (AMD EPYC).", "Together these used 18 vCPU-minutes."]}}